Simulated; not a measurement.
{"series": "Core levels of the products of the adsorption of Sn(NMe2)4 on hydroxylated SiO₂", "what_changes": "its form and face", "about": "These values are gathered from the members' own records, and the series may have further members that aren't given here. A pair of members is compared in the methods that have both. The methods disagree on it if two put it in opposite orders, each by more than any stated margin, and it's otherwise too close to tell if one is within that margin. Signs are counted likewise. A percentage is null where the mean size is within the margin. Agreement between methods doesn't show that they're right.", "quantities": [{"quantity": "Sn 3d5/2 binding energy from the clean face's vacuum level, in eV", "methods_and_checks": ["Plane-wave PAW DFT in VASP 6.6.1, as the difference of total energies with and without a core hole, corrected on a surface for the hole's periodic images. Each functional takes the same structure, which r²SCAN+rVV10 in our DFT code relaxed, mostly from a learned potential's proposal. Each element's binding energies are tied to one measured line, so the functionals' agreement on their size shows little, and it's their changes between members that test them. The runs have a frozen core, and on our test molecules r²SCAN's 2p shifts of Al, Si, P and S were on average 6 to 7% larger than all-electron PySCF's, by up to 0.6 eV, and some metals' were off by as large a share or more. A small shift whose initial- and final-state parts nearly cancel can be off by a larger one. A member with unlike atoms of an element gives the sort that its note names. Unless the quantity names an element, that atom can be of another element from one member to the next, as the one that binds comes first. Outside metals each face has its own zero, its vacuum level, so a change of binding energy between faces includes that of their potentials, and spectra wouldn't show it as it stands. Members can differ in their site and coverage, and their own records have the known errors."], "members": [{"member": "α-quartz SiO₂(0001) with 9.7 geminal silanols per nm²", "note": "3d5/2 of Sn in C8H26N4Sn, bonded to 4 N, and to O of the surface; its sort is unchecked against measurements", "r²SCAN": 492.98, "HSE06": 493.16, "PBEsol": 492.71}, {"member": "amorphous SiO₂ with 4.1 OH per nm²", "note": "3d5/2 of Sn in C8H25N4Sn, bonded to 4 N, and to O of the surface; its sort is unchecked against measurements", "r²SCAN": 492.1, "HSE06": 492.26, "PBEsol": 491.85}], "agreement": {"margin": 0.1, "all methods": {"on_each_member's_sign": {"agree": 2, "disagree": 0}, "on_each_pair's_order": {"agree": 1, "disagree": 0}}, "HSE06 against r²SCAN": {"on_each_member's_sign": {"agree": 2, "disagree": 0}, "on_each_pair's_order": {"agree": 1, "disagree": 0}, "mean_difference": 0.17, "mean_absolute_difference_as_percent_of_the_mean_size": 0.0, "mean_absolute_difference_in_changes_between_members_as_percent_of_their_mean_size": 2.3}, "PBEsol against r²SCAN": {"on_each_member's_sign": {"agree": 2, "disagree": 0}, "on_each_pair's_order": {"agree": 1, "disagree": 0}, "mean_difference": -0.26, "mean_absolute_difference_as_percent_of_the_mean_size": 0.1, "mean_absolute_difference_in_changes_between_members_as_percent_of_their_mean_size": 2.3}}}, {"quantity": "shift from free Sn(NMe2)4's Sn bonded to 4 N, in eV", "methods_and_checks": ["Plane-wave PAW DFT in VASP 6.6.1, as the difference of total energies with and without a core hole, corrected on a surface for the hole's periodic images. Each functional takes the same structure, which r²SCAN+rVV10 in our DFT code relaxed, mostly from a learned potential's proposal. Each element's binding energies are tied to one measured line, so the functionals' agreement on their size shows little, and it's their changes between members that test them. The runs have a frozen core, and on our test molecules r²SCAN's 2p shifts of Al, Si, P and S were on average 6 to 7% larger than all-electron PySCF's, by up to 0.6 eV, and some metals' were off by as large a share or more. A small shift whose initial- and final-state parts nearly cancel can be off by a larger one. A member with unlike atoms of an element gives the sort that its note names. Unless the quantity names an element, that atom can be of another element from one member to the next, as the one that binds comes first. Outside metals each face has its own zero, its vacuum level, so a change of binding energy between faces includes that of their potentials, and spectra wouldn't show it as it stands. Members can differ in their site and coverage, and their own records have the known errors."], "members": [{"member": "α-quartz SiO₂(0001) with 9.7 geminal silanols per nm²", "note": "3d5/2 of Sn in C8H26N4Sn, bonded to 4 N, and to O of the surface; counted from free Sn(NMe2)4's Sn bonded to 4 N; its sort is unchecked against measurements", "r²SCAN": 1.5, "HSE06": 1.58, "PBEsol": 1.38}, {"member": "amorphous SiO₂ with 4.1 OH per nm²", "note": "3d5/2 of Sn in C8H25N4Sn, bonded to 4 N, and to O of the surface; counted from free Sn(NMe2)4's Sn bonded to 4 N; its sort is unchecked against measurements", "r²SCAN": 0.62, "HSE06": 0.67, "PBEsol": 0.52}], "agreement": {"margin": 0.1, "all methods": {"on_each_member's_sign": {"agree": 2, "disagree": 0}, "on_each_pair's_order": {"agree": 1, "disagree": 0}}, "HSE06 against r²SCAN": {"on_each_member's_sign": {"agree": 2, "disagree": 0}, "on_each_pair's_order": {"agree": 1, "disagree": 0}, "mean_difference": 0.065, "mean_absolute_difference_as_percent_of_the_mean_size": 6.1, "mean_absolute_difference_in_changes_between_members_as_percent_of_their_mean_size": 3.4}, "PBEsol against r²SCAN": {"on_each_member's_sign": {"agree": 2, "disagree": 0}, "on_each_pair's_order": {"agree": 1, "disagree": 0}, "mean_difference": -0.11, "mean_absolute_difference_as_percent_of_the_mean_size": 10.4, "mean_absolute_difference_in_changes_between_members_as_percent_of_their_mean_size": 2.3}}}, {"quantity": "N 1s binding energy from the clean face's vacuum level, in eV", "methods_and_checks": ["Plane-wave PAW DFT in VASP 6.6.1, as the difference of total energies with and without a core hole, corrected on a surface for the hole's periodic images. Each functional takes the same structure, which r²SCAN+rVV10 in our DFT code relaxed, mostly from a learned potential's proposal. Each element's binding energies are tied to one measured line, so the functionals' agreement on their size shows little, and it's their changes between members that test them. The runs have a frozen core, and on our test molecules r²SCAN's 2p shifts of Al, Si, P and S were on average 6 to 7% larger than all-electron PySCF's, by up to 0.6 eV, and some metals' were off by as large a share or more. A small shift whose initial- and final-state parts nearly cancel can be off by a larger one. A member with unlike atoms of an element gives the sort that its note names. Unless the quantity names an element, that atom can be of another element from one member to the next, as the one that binds comes first. Outside metals each face has its own zero, its vacuum level, so a change of binding energy between faces includes that of their potentials, and spectra wouldn't show it as it stands. Members can differ in their site and coverage, and their own records have the known errors."], "members": [{"member": "α-quartz SiO₂(0001) with 9.7 geminal silanols per nm²", "note": "1s of N in C8H26N4Sn, bonded to H, 2 C and Sn; the mean of 1 at 405.46 and 1 at 406.27 in r²SCAN; its sort is unchecked against measurements", "r²SCAN": 405.86, "HSE06": 405.96, "PBEsol": 405.89}, {"member": "amorphous SiO₂ with 4.1 OH per nm²", "note": "1s of N in C8H25N4Sn, bonded to 2 C and Sn; the mean of 2 at 403.22 and 1 at 404.37 in r²SCAN; its sort is unchecked against measurements", "r²SCAN": 403.6, "HSE06": 403.68, "PBEsol": 403.73}], "agreement": {"margin": 0.1, "all methods": {"on_each_member's_sign": {"agree": 2, "disagree": 0}, "on_each_pair's_order": {"agree": 1, "disagree": 0}}, "HSE06 against r²SCAN": {"on_each_member's_sign": {"agree": 2, "disagree": 0}, "on_each_pair's_order": {"agree": 1, "disagree": 0}, "mean_difference": 0.09, "mean_absolute_difference_as_percent_of_the_mean_size": 0.0, "mean_absolute_difference_in_changes_between_members_as_percent_of_their_mean_size": 0.9}, "PBEsol against r²SCAN": {"on_each_member's_sign": {"agree": 2, "disagree": 0}, "on_each_pair's_order": {"agree": 1, "disagree": 0}, "mean_difference": 0.08, "mean_absolute_difference_as_percent_of_the_mean_size": 0.0, "mean_absolute_difference_in_changes_between_members_as_percent_of_their_mean_size": 4.4}}}, {"quantity": "shift from free Sn(NMe2)4's N bonded to 2 C and Sn, in eV", "methods_and_checks": ["Plane-wave PAW DFT in VASP 6.6.1, as the difference of total energies with and without a core hole, corrected on a surface for the hole's periodic images. Each functional takes the same structure, which r²SCAN+rVV10 in our DFT code relaxed, mostly from a learned potential's proposal. Each element's binding energies are tied to one measured line, so the functionals' agreement on their size shows little, and it's their changes between members that test them. The runs have a frozen core, and on our test molecules r²SCAN's 2p shifts of Al, Si, P and S were on average 6 to 7% larger than all-electron PySCF's, by up to 0.6 eV, and some metals' were off by as large a share or more. A small shift whose initial- and final-state parts nearly cancel can be off by a larger one. A member with unlike atoms of an element gives the sort that its note names. Unless the quantity names an element, that atom can be of another element from one member to the next, as the one that binds comes first. Outside metals each face has its own zero, its vacuum level, so a change of binding energy between faces includes that of their potentials, and spectra wouldn't show it as it stands. Members can differ in their site and coverage, and their own records have the known errors."], "members": [{"member": "α-quartz SiO₂(0001) with 9.7 geminal silanols per nm²", "note": "1s of N in C8H26N4Sn, bonded to H, 2 C and Sn; the mean of 1 at 2.08 and 1 at 2.89 in r²SCAN; counted from free Sn(NMe2)4's N bonded to 2 C and Sn; its sort is unchecked against measurements", "r²SCAN": 2.49, "HSE06": 2.52, "PBEsol": 2.34}, {"member": "amorphous SiO₂ with 4.1 OH per nm²", "note": "1s of N in C8H25N4Sn, bonded to 2 C and Sn; the mean of 2 at -0.16 and 1 at 1.00 in r²SCAN; counted from free Sn(NMe2)4's N bonded to 2 C and Sn; its sort is unchecked against measurements", "r²SCAN": 0.22, "HSE06": 0.24, "PBEsol": 0.19}], "agreement": {"margin": 0.1, "all methods": {"on_each_member's_sign": {"agree": 2, "disagree": 0}, "on_each_pair's_order": {"agree": 1, "disagree": 0}}, "HSE06 against r²SCAN": {"on_each_member's_sign": {"agree": 2, "disagree": 0}, "on_each_pair's_order": {"agree": 1, "disagree": 0}, "mean_difference": 0.025, "mean_absolute_difference_as_percent_of_the_mean_size": 1.8, "mean_absolute_difference_in_changes_between_members_as_percent_of_their_mean_size": 0.4}, "PBEsol against r²SCAN": {"on_each_member's_sign": {"agree": 2, "disagree": 0}, "on_each_pair's_order": {"agree": 1, "disagree": 0}, "mean_difference": -0.09, "mean_absolute_difference_as_percent_of_the_mean_size": 6.6, "mean_absolute_difference_in_changes_between_members_as_percent_of_their_mean_size": 5.3}}}, {"quantity": "C 1s binding energy from the clean face's vacuum level, in eV", "methods_and_checks": ["Plane-wave PAW DFT in VASP 6.6.1, as the difference of total energies with and without a core hole, corrected on a surface for the hole's periodic images. Each functional takes the same structure, which r²SCAN+rVV10 in our DFT code relaxed, mostly from a learned potential's proposal. Each element's binding energies are tied to one measured line, so the functionals' agreement on their size shows little, and it's their changes between members that test them. The runs have a frozen core, and on our test molecules r²SCAN's 2p shifts of Al, Si, P and S were on average 6 to 7% larger than all-electron PySCF's, by up to 0.6 eV, and some metals' were off by as large a share or more. A small shift whose initial- and final-state parts nearly cancel can be off by a larger one. A member with unlike atoms of an element gives the sort that its note names. Unless the quantity names an element, that atom can be of another element from one member to the next, as the one that binds comes first. Outside metals each face has its own zero, its vacuum level, so a change of binding energy between faces includes that of their potentials, and spectra wouldn't show it as it stands. Members can differ in their site and coverage, and their own records have the known errors."], "members": [{"member": "α-quartz SiO₂(0001) with 9.7 geminal silanols per nm²", "note": "1s of C in C8H26N4Sn, bonded to 3 H and N; its sort is unchecked against measurements", "r²SCAN": 291.61, "HSE06": 291.66, "PBEsol": 291.52}, {"member": "amorphous SiO₂ with 4.1 OH per nm²", "note": "1s of C in C8H25N4Sn, bonded to 3 H and N; its sort is unchecked against measurements", "r²SCAN": 291.23, "HSE06": 291.27, "PBEsol": 291.18}], "agreement": {"margin": 0.1, "all methods": {"on_each_member's_sign": {"agree": 2, "disagree": 0}, "on_each_pair's_order": {"agree": 1, "disagree": 0}}, "HSE06 against r²SCAN": {"on_each_member's_sign": {"agree": 2, "disagree": 0}, "on_each_pair's_order": {"agree": 1, "disagree": 0}, "mean_difference": 0.045, "mean_absolute_difference_as_percent_of_the_mean_size": 0.0, "mean_absolute_difference_in_changes_between_members_as_percent_of_their_mean_size": 2.6}, "PBEsol against r²SCAN": {"on_each_member's_sign": {"agree": 2, "disagree": 0}, "on_each_pair's_order": {"agree": 1, "disagree": 0}, "mean_difference": -0.07, "mean_absolute_difference_as_percent_of_the_mean_size": 0.0, "mean_absolute_difference_in_changes_between_members_as_percent_of_their_mean_size": 10.5}}}, {"quantity": "shift from free Sn(NMe2)4's C bonded to 3 H and N, in eV", "methods_and_checks": ["Plane-wave PAW DFT in VASP 6.6.1, as the difference of total energies with and without a core hole, corrected on a surface for the hole's periodic images. Each functional takes the same structure, which r²SCAN+rVV10 in our DFT code relaxed, mostly from a learned potential's proposal. Each element's binding energies are tied to one measured line, so the functionals' agreement on their size shows little, and it's their changes between members that test them. The runs have a frozen core, and on our test molecules r²SCAN's 2p shifts of Al, Si, P and S were on average 6 to 7% larger than all-electron PySCF's, by up to 0.6 eV, and some metals' were off by as large a share or more. A small shift whose initial- and final-state parts nearly cancel can be off by a larger one. A member with unlike atoms of an element gives the sort that its note names. Unless the quantity names an element, that atom can be of another element from one member to the next, as the one that binds comes first. Outside metals each face has its own zero, its vacuum level, so a change of binding energy between faces includes that of their potentials, and spectra wouldn't show it as it stands. Members can differ in their site and coverage, and their own records have the known errors."], "members": [{"member": "α-quartz SiO₂(0001) with 9.7 geminal silanols per nm²", "note": "1s of C in C8H26N4Sn, bonded to 3 H and N; counted from free Sn(NMe2)4's C bonded to 3 H and N; its sort is unchecked against measurements", "r²SCAN": 0.64, "HSE06": 0.68, "PBEsol": 0.57}, {"member": "amorphous SiO₂ with 4.1 OH per nm²", "note": "1s of C in C8H25N4Sn, bonded to 3 H and N; counted from free Sn(NMe2)4's C bonded to 3 H and N; its sort is unchecked against measurements", "r²SCAN": 0.26, "HSE06": 0.29, "PBEsol": 0.23}], "agreement": {"margin": 0.1, "all methods": {"on_each_member's_sign": {"agree": 2, "disagree": 0}, "on_each_pair's_order": {"agree": 1, "disagree": 0}}, "HSE06 against r²SCAN": {"on_each_member's_sign": {"agree": 2, "disagree": 0}, "on_each_pair's_order": {"agree": 1, "disagree": 0}, "mean_difference": 0.035, "mean_absolute_difference_as_percent_of_the_mean_size": 7.8, "mean_absolute_difference_in_changes_between_members_as_percent_of_their_mean_size": 2.6}, "PBEsol against r²SCAN": {"on_each_member's_sign": {"agree": 2, "disagree": 0}, "on_each_pair's_order": {"agree": 1, "disagree": 0}, "mean_difference": -0.05, "mean_absolute_difference_as_percent_of_the_mean_size": 11.1, "mean_absolute_difference_in_changes_between_members_as_percent_of_their_mean_size": 10.5}}}, {"quantity": "shift from the substrate's own line, of a surface atom that the species has changed, in eV", "methods_and_checks": ["Plane-wave PAW DFT in VASP 6.6.1, as the difference of total energies with and without a core hole, corrected on a surface for the hole's periodic images. Each functional takes the same structure, which r²SCAN+rVV10 in our DFT code relaxed, mostly from a learned potential's proposal. Each element's binding energies are tied to one measured line, so the functionals' agreement on their size shows little, and it's their changes between members that test them. The runs have a frozen core, and on our test molecules r²SCAN's 2p shifts of Al, Si, P and S were on average 6 to 7% larger than all-electron PySCF's, by up to 0.6 eV, and some metals' were off by as large a share or more. A small shift whose initial- and final-state parts nearly cancel can be off by a larger one. A member with unlike atoms of an element gives the sort that its note names. Unless the quantity names an element, that atom can be of another element from one member to the next, as the one that binds comes first. Outside metals each face has its own zero, its vacuum level, so a change of binding energy between faces includes that of their potentials, and spectra wouldn't show it as it stands. Members can differ in their site and coverage, and their own records have the known errors."], "members": [{"member": "α-quartz SiO₂(0001) with 9.7 geminal silanols per nm²", "note": "1s of surface O bonded to Si, and to Sn of the species; its sort is unchecked against measurements", "r²SCAN": -0.78, "HSE06": -0.74, "PBEsol": -0.75}, {"member": "amorphous SiO₂ with 4.1 OH per nm²", "note": "1s of surface O bonded to Si, and to Sn of the species; its sort is unchecked against measurements", "r²SCAN": -1.83, "HSE06": -1.8, "PBEsol": -1.76}], "agreement": {"margin": 0.1, "all methods": {"on_each_member's_sign": {"agree": 2, "disagree": 0}, "on_each_pair's_order": {"agree": 1, "disagree": 0}}, "HSE06 against r²SCAN": {"on_each_member's_sign": {"agree": 2, "disagree": 0}, "on_each_pair's_order": {"agree": 1, "disagree": 0}, "mean_difference": 0.035, "mean_absolute_difference_as_percent_of_the_mean_size": 2.7, "mean_absolute_difference_in_changes_between_members_as_percent_of_their_mean_size": 1.0}, "PBEsol against r²SCAN": {"on_each_member's_sign": {"agree": 2, "disagree": 0}, "on_each_pair's_order": {"agree": 1, "disagree": 0}, "mean_difference": 0.05, "mean_absolute_difference_as_percent_of_the_mean_size": 3.8, "mean_absolute_difference_in_changes_between_members_as_percent_of_their_mean_size": 3.8}}}]}